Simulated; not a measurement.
{"formula": "Cu2SnS3", "space_group": "Cc", "property": "the gap, split-off energies, and Rashba and valley splittings of an insulator", "method": {"name": "a study of the band edges with spin–orbit coupling, starting from the crystal as relaxed in HSE06", "program": "dft", "settings": {"functional": "r2SCAN"}, "run_in": "r²SCAN with spin–orbit coupling", "as_run": ["The DFT code calculated the crystal again in r²SCAN with spin–orbit coupling, self-consistently and with no atom moved."], "in_general": "The DFT code finds the band edges self-consistently with spin–orbit coupling, on the ground state's structure. A Rashba or other linear coefficient is half the slope at which the spins' branches part, from where time reversal joins them. In r²SCAN, split-off energies lie typically 5% under the measurements in Carrier and Wei (arXiv:cond-mat/0403409). One giant Rashba splitting matches Sakano's photoemission (arXiv:1205.3005). The gaps are too narrow. The DFT code gives the levels and spins. Our own scripts take their differences and slopes, and take the crystal field out of a split-off energy by Hopfield's model."}, "notes": ["The DFT code calculated the crystal again in r²SCAN with spin–orbit coupling, self-consistently and with no atom moved."], "values": {"band_gap_with_spin–orbit_coupling_in_r²SCAN_in_eV": 0, "split-off_energy_of_the_valence_edge_in_r²SCAN_in_eV": null, "spin_splitting_at_the_valence_edge_in_r²SCAN_in_meV": null, "linear_coefficient_of_the_valence_edge's_spin_splitting_in_r²SCAN_in_eV_Å": null, "share_of_Rashba's_pattern_in_the_valence_edge's_spins_in_r²SCAN_in_%": null, "share_of_the_valence_edge's_spins_on_one_axis_in_r²SCAN_in_%": null, "overall_share_of_the_valence_edge's_spins_on_one_axis_in_r²SCAN_in_%": null, "split-off_energy_of_the_conduction_edge_in_r²SCAN_in_eV": null, "spin_splitting_at_the_conduction_edge_in_r²SCAN_in_meV": null, "linear_coefficient_of_the_conduction_edge's_spin_splitting_in_r²SCAN_in_eV_Å": null, "share_of_Rashba's_pattern_in_the_conduction_edge's_spins_in_r²SCAN_in_%": null, "share_of_the_conduction_edge's_spins_on_one_axis_in_r²SCAN_in_%": null, "overall_share_of_the_conduction_edge's_spins_on_one_axis_in_r²SCAN_in_%": null, "valley_splitting_of_the_valence_edge_in_r²SCAN_in_meV": null}, "structure": {"cell": {"a": 6.679, "b": 11.583, "c": 6.696, "beta": 109.45}, "sites": [["Cu", "4a", 0, 0.083, 0], ["Cu", "4a", 0.0138, 0.248, 0.4997], ["Sn", "4a", 0.0263, 0.4082, 0.0186], ["S", "4a", 0.3794, 0.0863, 0.1249], ["S", "4a", 0.3816, 0.2561, 0.634], ["S", "4a", 0.4036, 0.4154, 0.1332]], "relaxed_in": "HSE06", "starting_structure": "a measured one from the Crystallography Open Database"}, "notes_on_the_results": {"notes": ["Band gap with the coupling: none, or under 0.05 eV, against none without it. So the crystal has no band edges to tell of in this functional."]}, "run_times": {"this_calculation": ["r²SCAN single point (12 atoms, 36 k-points): 8 s on 4 vCPUs (AMD EPYC).", "r²SCAN+SOC single point with band energies (12 atoms, 5×5×5 k-mesh, with a search for the band edges over many further k-points): 35 s on 16 vCPUs (AMD EPYC).", "Together these used 9.9 vCPU-minutes."]}}